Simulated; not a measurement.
{"material": "MoNi₃ on BAs(001)", "family": "metallic compounds on III–V and II–VI semiconductors", "design": {"semiconductor": "BAs", "face": "(001)", "contact": "MoNi3"}, "name": "MoNi₃ on BAs(001)", "semiconductor": "BAs", "semiconductor_face": "(001)", "contact": "MoNi3", "contact_structure": "relaxed from COD 1522820", "contact_space_group": "Pmmn", "spin": "none, so any magnetic order is left out", "terminating_element": null, "segregated_element": null, "method": "Periodic cells of alternating semiconductor and contact, each with two interfaces and its own orientation of the contact, which takes the strain. The learned potential PET-MAD chose each cell's endings and arrangement. Our DFT code then relaxed all but the semiconductor's middle in r²SCAN (PAW, 480 eV). A barrier joins r²SCAN's Fermi level to the bulk's HSE06 band edges through the electrostatic potential in that middle, with spin–orbit coupling in the valence edge. It and the interface energy are means of the cell's two interfaces. The interface energy is against the bulk semiconductor and the strained contact, whose strain energy is the learned potential's, at the chemical potentials given, which are in the middle of any range that is left free, and against the pure element for any added atoms. That with no reservoir has each cell at the potentials that favour it least, of those that the two crystals allow. A relaxation has settled once its forces are under 0.12 eV/Å and the next step promises under 0.03 eV, or once they are under 0.35 eV/Å and two steps have gained under 0.03 eV.", "check_against_measurements": {"summary": "This method failed its comparison with measurements on such contacts. Against 47 published barriers of cleanly laid contacts on III–V crystals, nearly all pure metals and two on an antimony-covered face, it was 0.30 eV off (root mean square), and 0.19 eV too low on average. The difference between two contacts on one crystal was 0.22 eV off, which is worse than the 0.17 eV of predicting none, though the difference between two semiconductors under one metal did beat that. These compounds, the ordered alloys and interface energies are unchecked. So these values are this method's, and aren't known to be a real contact's.", "properties": {}}, "notes": ["with one cell, the barrier is that of the arrangement found, and another search could give a different one", "arsenic's chemical potential is against its layers as r²SCAN relaxed them, which lie much further apart than in grey arsenic", "every interface is clean and at 0 K; the search lets the outer 3 to 4 Å of each crystal mix, which for a reactive metal can take up most or all of the contact, as that may be only 11 Å thick", "the search is short and can miss the lowest arrangement, and the barriers have no image lowering or band bending", "the k-mesh is shifted to leave out the zone's centre, so states at a band's very edge aren't sampled; a negative barrier means that the Fermi level lies in the band, and its size is rough", "VASP supplied the band edges' small steps from the k-mesh to the true extrema, and the spin–orbit shift"], "caution": "Some of these results are doubtful; see the notes after them.", "electron_barrier_eV": 1.37, "hole_barrier_eV": 0.39, "hse06_band_gap_eV": 1.76, "interface_energy_J_per_m2": 1.22, "interface_energy_with_no_reservoir_J_per_m2": 1.3, "values_are": "means over the cells", "cells_without_a_result": 0, "barrier_standard_error_eV": 0.14, "barrier_standard_error_is": "from the 0.14 eV by which such a contact's cells usually scatter", "chemical_potentials_against_the_elements_eV": {"B": -0.1, "As": -0.1, "Mo": -0.11, "Ni": -0.04}, "cells": [{"contact_face": "(111)", "contact_strains_percent": [3.4, -6.6], "area_angstrom2": 68.7, "formula": "As54B51Mo16Ni56", "electron_barrier_eV": 1.37, "hole_barrier_eV": 0.39, "interface_energy_J_per_m2": 1.22, "rough_electron_barriers_at_the_semiconductors_upper_and_lower_faces_from_the_field_in_its_middle_eV": [1.31, 1.43], "k_mesh": [4, 4, 1], "largest_force_eV_per_angstrom": 0.079, "relaxation_settled": true, "thickest_mixed_layer_angstrom": 0.6, "contact_atoms": 72, "contact_atoms_over_3.6_angstrom_from_the_semiconductors": 43, "structure_from_the_learned_potential": {"lattice_angstrom": [[6.769, 0.0, 0.0], [0.0, 10.154, 0.0], [0.098, 4.973, 33.594]], "species": ["Ni", "Ni", "Ni", "Ni", "Mo", "Ni", "Ni", "Mo", "Ni", "Ni", "Mo", "Mo", "Ni", "Ni", "Ni", "B", "Ni", "Ni", "Ni", "Ni", "Ni", "As", "As", "As", "As", "As", "As", "B", "B", "B", "B", "B", "B", "As", "As", "As", "As", "As", "As", "B", "B", "B", "B", "B", "B", "As", "As", "As", "As", "As", "As", "B", "B", "B", "B", "B", "B", "As", "As", "As", "As", "As", "As", "B", "B", "B", "B", "B", "B", "As", "As", "As", "As", "As", "As", "B", "B", "B", "B", "B", "B", "As", "As", "As", "As", "As", "As", "B", "B", "B", "B", "B", "B", "As", "As", "As", "As", "As", "As", "B", "B", "B", "B", "B", "B", "As", "As", "As", "As", "As", "As", "B", "B", "B", "B", "B", "B", "As", "As", "As", "As", "As", "As", "B", "Ni", "Ni", "Ni", "Ni", "B", "Ni", "Ni", "Ni", "Ni", "Mo", "Ni", "Mo", "Ni", "Ni", "Mo", "Mo", "Ni", "Ni", "Ni", "Ni", "Ni", "Ni", "Ni", "Ni", "Ni", "Mo", "Mo", "Ni", "Ni", "Ni", "Ni", "Mo", "Mo", "Ni", "Ni", "Ni", "Ni", "Ni", "Ni", "Ni", "Ni", "Mo", "Mo", "Ni", "Ni", "Ni", "Ni", "Mo", "Mo", "Ni", "Ni", "Ni", "Ni"], "cartesian_positions_angstrom": [[3.526, 8.698, -13.354], [0.2, 3.542, -13.292], [3.461, 6.282, -13.168], [6.675, 1.076, -13.104], [4.537, 4.068, -12.672], [1.053, 6.672, -12.616], [4.196, 1.579, -12.572], [1.208, 9.102, -12.415], [5.291, 9.507, -12.052], [2.058, 4.501, -12.046], [1.786, 2.052, -11.888], [5.506, 7.176, -11.741], [6.467, 4.956, -11.311], [3.009, 7.813, -11.192], [6.158, 2.582, -11.113], [5.1, 0.946, -10.984], [3.847, 5.622, -10.896], [3.245, 0.228, -10.68], [0.203, 0.339, -10.595], [3.605, 3.07, -10.571], [0.733, 6.908, -10.315], [3.346, 8.634, -9.091], [0.013, 8.685, -9.095], [0.016, 4.994, -9.033], [6.757, 1.866, -8.902], [3.414, 4.746, -8.925], [3.353, 1.645, -8.84], [5.073, 8.505, -7.898], [1.681, 8.508, -7.843], [1.699, 5.016, -7.808], [5.111, 5.016, -7.781], [5.083, 1.697, -7.699], [1.662, 1.724, -7.687], [5.079, 6.784, -6.679], [1.702, 6.777, -6.666], [5.081, 10.133, -6.576], [1.667, -0.004, -6.562], [5.092, 3.383, -6.513], [1.691, 3.396, -6.511], [3.379, -0.0, -5.385], [3.391, 3.401, -5.346], [3.389, 6.78, -5.437], [-0.01, -0.022, -5.365], [0.004, 3.38, -5.331], [0.003, 6.77, -5.442], [3.386, 1.692, -4.183], [3.388, 5.101, -4.19], [3.384, 8.459, -4.2], [-0.0, 1.678, -4.174], [-0.001, 5.091, -4.19], [0.001, 8.444, -4.193], [5.077, 8.461, -2.992], [5.077, 1.692, -2.992], [5.077, 5.077, -2.992], [1.692, 8.461, -2.992], [1.692, 1.692, -2.992], [1.692, 5.077, -2.992], [5.077, 0.0, -1.795], [5.077, 3.384, -1.795], [5.077, 6.769, -1.795], [1.692, 0.0, -1.795], [1.692, 3.384, -1.795], [1.692, 6.769, -1.795], [0.0, 6.769, -0.598], [0.0, 0.0, -0.598], [0.0, 3.384, -0.598], [3.384, 6.769, -0.598], [3.384, 0.0, -0.598], [3.384, 3.384, -0.598], [0.0, 8.461, 0.598], [0.0, 1.692, 0.598], [0.0, 5.077, 0.598], [3.384, 8.461, 0.598], [3.384, 1.692, 0.598], [3.384, 5.077, 0.598], [1.692, 5.077, 1.795], [1.692, 8.461, 1.795], [1.692, 1.692, 1.795], [5.077, 5.077, 1.795], [5.077, 8.461, 1.795], [5.077, 1.692, 1.795], [1.692, 6.769, 2.992], [1.692, 0.0, 2.992], [1.692, 3.384, 2.992], [5.077, 6.769, 2.992], [5.077, 0.0, 2.992], [5.077, 3.384, 2.992], [3.384, 3.381, 4.189], [3.384, 6.773, 4.187], [3.385, -0.003, 4.186], [-0.0, 3.381, 4.189], [-0.002, 6.773, 4.189], [-0.002, -0.007, 4.183], [3.387, 5.081, 5.376], [3.389, 8.467, 5.391], [3.379, 1.681, 5.386], [0.004, 5.081, 5.38], [0.003, 8.467, 5.394], [-0.011, 1.677, 5.377], [1.675, 1.673, 6.566], [5.077, 5.073, 6.567], [1.7, 5.089, 6.573], [1.699, 8.475, 6.59], [5.072, 1.672, 6.585], [5.08, 8.466, 6.594], [1.662, 3.37, 7.727], [5.054, 3.375, 7.756], [5.115, 6.759, 7.766], [1.731, 6.79, 7.784], [1.678, 0.008, 7.808], [5.058, 10.15, 7.822], [3.333, 3.36, 8.905], [6.747, 3.399, 8.934], [0.029, 6.776, 8.965], [3.464, 6.792, 8.983], [6.752, 10.133, 9.025], [3.354, 10.136, 9.036], [3.282, 5.044, 10.05], [0.107, 5.078, 10.141], [6.715, 1.73, 10.164], [0.069, 8.425, 10.223], [3.428, 8.459, 10.251], [3.331, 1.712, 10.248], [1.445, 1.733, 11.494], [5.082, 2.526, 11.59], [1.758, 7.711, 11.659], [4.948, 10.066, 11.633], [1.715, 5.054, 11.757], [3.957, 4.53, 11.899], [5.878, 5.381, 12.212], [2.788, 2.883, 12.338], [6.185, 8.05, 12.375], [2.54, 0.364, 12.468], [3.733, 8.384, 12.931], [0.133, 0.807, 12.954], [0.301, 3.271, 12.939], [3.488, 6.004, 13.134], [4.625, 3.829, 13.651], [0.979, 6.487, 13.701], [4.433, 1.32, 13.69], [1.292, 8.924, 13.764], [2.145, 4.276, 14.242], [5.589, 9.355, 14.32], [5.352, 6.9, 14.373], [1.938, 1.797, 14.4], [6.478, 4.743, 14.915], [3.149, 9.832, 14.975], [6.256, 2.297, 15.036], [2.846, 7.397, 15.111], [3.978, 5.233, 15.628], [0.625, 0.161, 15.684], [3.792, 2.757, 15.702], [0.407, 7.843, 15.767], [4.954, 0.651, 16.308], [1.527, 5.702, 16.286], [4.736, 8.326, 16.414], [1.342, 3.243, 16.384], [2.517, 1.089, 16.94], [5.859, 6.145, 16.906], [5.649, 3.704, 17.031], [2.268, 8.795, 17.092], [6.777, 1.589, 17.657], [3.36, 6.648, 17.624], [6.554, 9.289, 17.807], [3.137, 4.214, 17.737], [4.319, 2.068, 18.291], [0.884, 7.096, 18.304], [4.131, 9.749, 18.422], [0.678, 4.648, 18.4], [5.221, 7.578, 18.956], [1.854, 2.558, 18.949], [5.004, 5.121, 19.021], [1.698, 0.071, 19.068], [2.77, 8.028, 19.603], [6.209, 2.992, 19.664], [6.001, 0.578, 19.798], [2.456, 5.596, 19.757]]}, "structure_relaxed_in_r2scan": {"lattice_angstrom": [[6.769, 0.0, 0.0], [0.0, 10.154, 0.0], [0.066, 5.014, 33.62]], "species": ["Ni", "Ni", "Ni", "Ni", "Mo", "Ni", "Ni", "Mo", "Ni", "Ni", "Mo", "Mo", "Ni", "Ni", "Ni", "B", "Ni", "Ni", "Ni", "Ni", "Ni", "As", "As", "As", "As", "As", "As", "B", "B", "B", "B", "B", "B", "As", "As", "As", "As", "As", "As", "B", "B", "B", "B", "B", "B", "As", "As", "As", "As", "As", "As", "B", "B", "B", "B", "B", "B", "As", "As", "As", "As", "As", "As", "B", "B", "B", "B", "B", "B", "As", "As", "As", "As", "As", "As", "B", "B", "B", "B", "B", "B", "As", "As", "As", "As", "As", "As", "B", "B", "B", "B", "B", "B", "As", "As", "As", "As", "As", "As", "B", "B", "B", "B", "B", "B", "As", "As", "As", "As", "As", "As", "B", "B", "B", "B", "B", "B", "As", "As", "As", "As", "As", "As", "B", "Ni", "Ni", "Ni", "Ni", "B", "Ni", "Ni", "Ni", "Ni", "Mo", "Ni", "Mo", "Ni", "Ni", "Mo", "Mo", "Ni", "Ni", "Ni", "Ni", "Ni", "Ni", "Ni", "Ni", "Ni", "Mo", "Mo", "Ni", "Ni", "Ni", "Ni", "Mo", "Mo", "Ni", "Ni", "Ni", "Ni", "Ni", "Ni", "Ni", "Ni", "Mo", "Mo", "Ni", "Ni", "Ni", "Ni", "Mo", "Mo", "Ni", "Ni", "Ni", "Ni"], "cartesian_positions_angstrom": [[3.574, 8.654, -13.334], [0.249, 3.492, -13.307], [3.449, 6.248, -13.176], [6.729, 1.053, -13.126], [4.565, 4.029, -12.684], [1.043, 6.671, -12.619], [4.211, 1.561, -12.53], [1.236, 9.093, -12.417], [5.359, 9.512, -12.116], [2.073, 4.506, -12.083], [1.826, 2.055, -11.86], [5.48, 7.158, -11.797], [6.477, 4.891, -11.332], [2.972, 7.718, -11.178], [6.141, 2.505, -11.14], [5.09, 0.842, -10.935], [3.881, 5.583, -10.929], [3.23, 0.106, -10.706], [0.203, 0.264, -10.59], [3.623, 3.157, -10.557], [0.573, 6.946, -10.338], [3.345, 8.573, -9.075], [0.012, 8.67, -9.024], [-0.009, 5.067, -9.039], [6.76, 1.829, -8.928], [3.394, 4.836, -8.92], [3.355, 1.613, -8.912], [5.06, 8.509, -7.876], [1.692, 8.513, -7.817], [1.678, 5.035, -7.818], [5.096, 5.039, -7.79], [5.072, 1.693, -7.747], [1.675, 1.71, -7.733], [5.072, 6.789, -6.658], [1.693, 6.779, -6.647], [5.071, 10.147, -6.58], [1.679, 0.007, -6.559], [5.085, 3.381, -6.55], [1.694, 3.388, -6.547], [3.38, 0.013, -5.377], [3.39, 3.4, -5.364], [3.384, 6.782, -5.426], [-0.01, -0.012, -5.372], [0.001, 3.377, -5.358], [-0.003, 6.774, -5.431], [3.386, 1.7, -4.181], [3.387, 5.096, -4.194], [3.383, 8.464, -4.2], [-0.002, 1.684, -4.179], [-0.002, 5.087, -4.198], [-0.001, 8.45, -4.195], [5.077, 8.461, -2.992], [5.077, 1.692, -2.992], [5.077, 5.077, -2.992], [1.692, 8.461, -2.992], [1.692, 1.692, -2.992], [1.692, 5.077, -2.992], [5.077, 0.0, -1.795], [5.077, 3.384, -1.795], [5.077, 6.769, -1.795], [1.692, 0.0, -1.795], [1.692, 3.384, -1.795], [1.692, 6.769, -1.795], [0.0, 6.769, -0.598], [0.0, 0.0, -0.598], [0.0, 3.384, -0.598], [3.384, 6.769, -0.598], [3.384, 0.0, -0.598], [3.384, 3.384, -0.598], [0.0, 8.461, 0.598], [0.0, 1.692, 0.598], [0.0, 5.077, 0.598], [3.384, 8.461, 0.598], [3.384, 1.692, 0.598], [3.384, 5.077, 0.598], [1.692, 5.077, 1.795], [1.692, 8.461, 1.795], [1.692, 1.692, 1.795], [5.077, 5.077, 1.795], [5.077, 8.461, 1.795], [5.077, 1.692, 1.795], [1.692, 6.769, 2.992], [1.692, 0.0, 2.992], [1.692, 3.384, 2.992], [5.077, 6.769, 2.992], [5.077, 0.0, 2.992], [5.077, 3.384, 2.992], [3.383, 3.383, 4.191], [3.384, 6.777, 4.189], [3.386, 0.001, 4.188], [-0.0, 3.384, 4.189], [-0.002, 6.776, 4.188], [-0.003, -0.002, 4.183], [3.382, 5.085, 5.376], [3.388, 8.471, 5.392], [3.378, 1.685, 5.388], [0.0, 5.085, 5.377], [-0.001, 8.469, 5.39], [-0.016, 1.682, 5.377], [1.668, 1.682, 6.563], [5.074, 5.079, 6.564], [1.693, 5.101, 6.573], [1.692, 8.481, 6.59], [5.07, 1.679, 6.591], [5.08, 8.468, 6.595], [1.652, 3.381, 7.72], [5.052, 3.387, 7.759], [5.112, 6.762, 7.764], [1.727, 6.801, 7.79], [1.671, 0.016, 7.804], [5.059, 10.15, 7.825], [3.317, 3.378, 8.903], [6.745, 3.418, 8.943], [0.018, 6.788, 8.98], [3.462, 6.805, 8.992], [6.749, 10.145, 9.049], [3.348, 10.152, 9.031], [3.301, 5.054, 10.057], [0.114, 5.092, 10.157], [6.698, 1.754, 10.189], [0.09, 8.436, 10.236], [3.449, 8.48, 10.253], [3.291, 1.732, 10.222], [1.481, 1.751, 11.459], [5.044, 2.442, 11.603], [1.778, 7.745, 11.672], [5.007, 9.999, 11.678], [1.734, 5.065, 11.772], [3.969, 4.53, 11.915], [5.925, 5.342, 12.254], [2.826, 2.872, 12.392], [6.222, 8.032, 12.408], [2.543, 0.382, 12.456], [3.736, 8.4, 12.989], [0.144, 0.771, 13.014], [0.311, 3.206, 12.902], [3.516, 5.981, 13.187], [4.65, 3.796, 13.666], [1.036, 6.47, 13.725], [4.457, 1.289, 13.719], [1.314, 8.924, 13.782], [2.173, 4.258, 14.268], [5.619, 9.336, 14.345], [5.379, 6.885, 14.409], [1.947, 1.783, 14.436], [6.499, 4.731, 14.914], [3.166, 9.822, 15.02], [6.263, 2.299, 15.062], [2.87, 7.402, 15.14], [3.994, 5.227, 15.661], [0.639, 0.159, 15.718], [3.798, 2.757, 15.733], [0.426, 7.848, 15.798], [4.976, 0.644, 16.328], [1.544, 5.687, 16.289], [4.755, 8.315, 16.44], [1.351, 3.236, 16.392], [2.534, 1.077, 16.96], [5.886, 6.129, 16.916], [5.649, 3.698, 17.05], [2.269, 8.788, 17.12], [6.799, 1.587, 17.67], [3.373, 6.642, 17.64], [6.556, 9.286, 17.833], [3.134, 4.213, 17.765], [4.327, 2.071, 18.323], [0.893, 7.089, 18.325], [4.125, 9.747, 18.442], [0.688, 4.645, 18.426], [5.226, 7.564, 18.969], [1.872, 2.538, 18.961], [5.01, 5.12, 19.034], [1.695, 0.062, 19.092], [2.772, 8.015, 19.63], [6.199, 2.987, 19.653], [5.989, 0.567, 19.807], [2.48, 5.602, 19.782]]}}], "notes_on_the_results": {"notes": ["in cell 1 the two interfaces together are rich in the semiconductor's anions, as the search could choose among a face's endings and add atoms; a real contact with fewer to draw on could have another barrier", "the search could add or remove atoms at the chemical potentials given, as if from a reservoir, and the interface energy includes what that gained; had the two crystals been their only source, with pure elements left over, the same cells would give 1.30 J/m², or less if those elements reacted in turn"]}, "run_times": ["structure search with the learned potential PET-MAD (177 atoms): 1,315 s on 16 vCPUs (AMD EPYC).", "r²SCAN relaxation in our DFT code (177 atoms): 332 s on 16 vCPUs (Intel Xeon).", "r²SCAN single point in our DFT code (177 atoms): 3,845 s on 16 vCPUs (Intel Xeon)."]}